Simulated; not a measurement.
{"material": "amorphous SiO₂/largely crystalline HfO₂ with an oxide layer of 50% Ca and 50% Sm", "family": "dipole layers between amorphous silica and largely crystalline hafnia", "design": {"dopant": "Sm", "codopant": "Ca", "share": 50}, "added_cations_1e14_per_cm2": {"Ca": 3.63, "Sm": 3.63}, "method": "Learned potentials made this structure. NEP89 quenched the two films, and PET-MAD relaxed them, and then, with every mass set to 25 u, melted the middle of the stack at 5000 K, held it at 3200 K for 4.5 ps, cooled it to 1400 K in 9 ps and then to 100 K, and relaxed it. r²SCAN in our DFT code at 500 eV (PAW, Γ point, dipole correction) then relaxed it for up to 12 steps, towards 0.12 eV/Å. Atoms tagged 0 stayed where the potentials put them, and those tagged 2 moved as one body. The undoped stacks' and crystalline oxides' values were calculated beforehand in our DFT code, with the same PAW files. A threshold shift is the vacuum step of a blank, which is the same stack with a layer of HfO₂, less this stack's. The learned potential is poor for open 4f shells, so it melted Y in place of Sm, and only the DFT relaxation tells the two apart. There Sm is trivalent, with its 4f electrons held in the core, so their levels are left out of the gap.", "check_against_measurements": "This method missed its check: for six elements, differences between mean shifts were 0.32 V off, where 0.25 was allowed and predicting no change gives 0.44. That supports a large change's direction, and not its size. The other quantities are unchecked. No measured shift was compared for Ca. No measured shift was compared for Sm.", "limits": "There is no silicon channel, gate metal or fixed charge, and the layer was put at the interface by hand. The potentials have no explicit long-range electrostatics. PET-MAD's energies favour large dipoles more than r²SCAN's do, so it probably exaggerates differences between layers. The slab's free faces can set its gap. The melt's height is fixed by an assumed volume for each oxide, which the added thickness mostly repeats.", "note": "This is one small glass. Its step scatters from glass to glass by 0.6 to 1.2 V, depending on the layer, so only the mean of many is a prediction. A state's shares are as our DFT code divides it among the atoms, and another division would give other shares.", "caution": "Some of these results are doubtful; see the notes after them.", "zero_of_the_shifts": "The blank only adds HfO₂ to HfO₂, which should shift nothing, yet its vacuum step lies 0.26 ± 0.05 V from that of the stack with no layer, for an unknown cause. So the zero of these shifts is unsure by about that much, and those from the blank were mostly more negative than the measured ones.", "threshold_shift_of_all_cells_V": {"mean": -0.645, "standard_error": 0.078, "cells": 128, "mean_from_the_stack_with_no_layer": -0.38}, "r2SCAN": {"vacuum_step_hafnia_less_silica_eV": -1.908, "slab_gap_eV": 3.934, "highest_filled_state_shares": {"Si": 0.0, "O": 0.94, "Hf": 0.01, "Sm": 0.02, "Ca": 0.02}, "lowest_empty_state_shares": {"Si": 0.0, "O": 0.39, "Hf": 0.61, "Sm": 0.0, "Ca": 0.0}, "threshold_shift_V": 0.13, "largest_force_left_eV_per_angstrom": 0.091, "dopants": {"Ca": {"effective_coordination_number": 4.61, "oxygen_bond_angstrom": 2.306, "share_of_its_oxygens_on_Si": 0.67, "share_of_its_oxygens_on_Hf": 0.5}, "Sm": {"effective_coordination_number": 5.39, "oxygen_bond_angstrom": 2.315, "share_of_its_oxygens_on_Si": 0.45, "share_of_its_oxygens_on_Hf": 0.7}}, "Si_O_Si_bridges": 42, "oxygens_on_one_Si": 12, "O_O_bonds": 0}, "structure_from_the_learned_potentials": {"cell_angstrom": [10.5, 10.5, 29.0], "elements": "Si O O Si O O O O O O O O O O Si O O O O Si O Si O Si O O O Si O O Si O Si Si O O O O O Si O O Si Si Si Si Si O O O O O O Si Si O O O Si Si Si Si O O O O O O Si Si O O O O O Hf O O Hf Hf O O O Hf Hf O Hf O Hf O O Hf O O O O O O O O O O Hf Hf O Hf O Hf Hf Hf O O Hf O O O O O O O O Hf O O O O O O Hf O O Hf O Hf Hf O Hf O Hf Hf Hf O O O Sm O O O O Sm Ca O Ca O O Ca O Ca O Sm O Sm", "tags": "011000001100101101111111010100100110011011101011111001101100001100000110122221121212221222111222221221211121111121112211121121211222111122212122111111111111111111", "positions_angstrom": [[5.218, 5.362, 7.95], [1.957, 8.976, 12.537], [8.407, 3.717, 9.177], [4.324, 3.213, 6.061], [1.137, 1.319, 5.877], [6.629, 0.207, 6.079], [0.399, 10.289, 8.031], [4.559, 6.758, 7.391], [1.975, 4.353, 13.121], [6.622, 4.126, 11.45], [2.836, 3.386, 5.419], [2.194, 7.564, 6.607], [1.001, 8.478, 9.948], [7.838, 1.337, 8.197], [1.068, 2.875, 9.21], [9.049, 6.081, 10.095], [4.456, 1.588, 6.19], [9.118, 9.328, 9.836], [7.571, 8.331, 11.814], [9.146, 4.58, 15.015], [5.387, 5.48, 9.504], [4.463, 9.753, 9.385], [3.656, 0.158, 10.47], [6.426, 2.468, 11.426], [0.028, 6.51, 5.458], [8.993, 3.912, 13.571], [10.154, 7.907, 7.612], [1.122, 8.061, 11.525], [5.563, 3.87, 5.185], [4.366, 4.037, 7.484], [3.438, 3.76, 12.75], [4.326, 9.26, 6.238], [7.028, 4.199, 5.887], [9.487, 4.954, 9.096], [10.021, 7.936, 12.024], [3.38, 8.829, 8.603], [7.637, 2.713, 6.095], [5.529, 8.786, 10.151], [5.109, 2.256, 10.474], [1.472, 2.885, 6.156], [1.684, 6.53, 11.664], [6.308, 1.909, 12.906], [5.954, 8.182, 11.604], [0.607, 7.782, 6.289], [1.936, 5.994, 13.171], [0.201, 0.11, 6.41], [8.971, 9.097, 11.452], [5.887, 6.539, 11.758], [4.465, 3.986, 13.964], [7.962, 4.226, 16.1], [5.131, 8.825, 12.767], [1.792, 2.91, 7.747], [9.182, 0.542, 6.098], [5.43, 5.167, 11.055], [8.607, 2.143, 9.376], [9.522, 5.233, 7.508], [7.804, 1.819, 10.782], [2.304, 2.41, 10.153], [10.381, 8.952, 8.844], [7.81, 1.194, 6.595], [5.103, 0.162, 6.631], [3.623, 8.076, 7.178], [10.236, 1.906, 9.446], [9.205, 10.247, 12.52], [5.194, 0.178, 8.239], [0.514, 9.245, 5.574], [6.644, 5.122, 7.182], [0.252, 3.848, 5.682], [9.777, 5.136, 5.921], [3.598, 1.726, 10.832], [0.481, 4.348, 9.516], [8.309, 4.967, 5.199], [3.979, 1.63, 19.171], [5.394, 8.529, 21.99], [5.396, 5.81, 21.806], [1.898, 7.065, 23.388], [1.897, 5.811, 21.806], [3.584, 3.539, 16.325], [8.816, 6.111, 19.666], [5.392, 1.809, 23.379], [8.807, 10.175, 18.002], [3.643, 0.516, 23.744], [3.183, 7.273, 16.311], [7.144, 9.647, 22.276], [0.145, 4.402, 22.294], [1.892, 3.284, 21.997], [3.402, 8.456, 17.992], [7.141, 2.956, 23.813], [8.891, 1.809, 23.382], [8.894, 3.288, 22.001], [1.62, 2.392, 18.713], [4.043, 5.337, 15.474], [7.141, 9.728, 20.229], [7.144, 8.211, 23.81], [1.888, 0.561, 21.793], [8.898, 5.815, 21.812], [8.891, 0.562, 21.793], [1.896, 8.531, 21.99], [1.484, 7.511, 18.488], [0.142, 2.956, 23.815], [5.393, 0.558, 21.792], [6.988, 6.659, 18.591], [3.644, 4.399, 22.286], [2.1, 0.673, 19.617], [0.146, 4.975, 20.029], [5.505, 5.692, 19.626], [3.646, 8.213, 23.808], [3.451, 3.385, 18.303], [7.536, 6.328, 16.605], [10.443, 9.078, 18.274], [5.203, 9.466, 17.963], [3.542, 4.58, 20.135], [5.395, 7.063, 23.389], [6.161, 1.471, 16.587], [5.256, 4.367, 18.224], [9.112, 2.425, 18.747], [7.141, 0.515, 23.749], [3.648, 5.768, 23.761], [5.776, 5.926, 15.818], [0.938, 6.632, 14.23], [1.998, 4.961, 17.957], [3.645, 9.648, 22.272], [9.382, 5.782, 17.751], [6.769, 1.634, 19.519], [7.145, 5.768, 23.766], [3.904, 7.022, 19.312], [8.895, 8.534, 21.998], [0.186, 10.365, 19.99], [8.587, 0.741, 19.649], [5.395, 3.283, 21.994], [0.152, 5.768, 23.769], [1.891, 1.809, 23.38], [0.07, 4.332, 15.795], [5.448, 0.188, 19.633], [6.42, 10.072, 16.227], [7.226, 4.739, 20.222], [0.146, 9.649, 22.274], [0.14, 0.514, 23.749], [8.897, 7.066, 23.394], [2.002, 5.984, 19.687], [7.144, 4.402, 22.291], [3.575, 9.749, 20.142], [3.642, 2.957, 23.81], [0.149, 8.212, 23.808], [9.078, 8.744, 14.61], [1.962, 9.965, 17.995], [7.974, 0.019, 14.99], [9.601, 7.852, 19.577], [10.423, 8.471, 16.321], [3.509, 8.656, 14.041], [7.065, 3.022, 17.828], [8.864, 6.253, 14.899], [8.455, 1.6, 13.459], [3.987, 4.588, 11.467], [7.426, 8.2, 16.016], [8.498, 5.758, 12.137], [4.725, 10.07, 15.202], [4.897, 1.898, 14.788], [3.429, 6.403, 13.767], [0.03, 3.708, 17.963], [3.397, 2.146, 12.429], [0.798, 6.471, 16.379]]}, "structure_after_r2SCAN": {"cell_angstrom": [10.5, 10.5, 29.0], "elements": "Si O O Si O O O O O O O O O O Si O O O O Si O Si O Si O O O Si O O Si O Si Si O O O O O Si O O Si Si Si Si Si O O O O O O Si Si O O O Si Si Si Si O O O O O O Si Si O O O O O Hf O O Hf Hf O O O Hf Hf O Hf O Hf O O Hf O O O O O O O O O O Hf Hf O Hf O Hf Hf Hf O O Hf O O O O O O O O Hf O O O O O O Hf O O Hf O Hf Hf O Hf O Hf Hf Hf O O O Sm O O O O Sm Ca O Ca O O Ca O Ca O Sm O Sm", "tags": "011000001100101101111111010100100110011011101011111001101100001100000110122221121212221222111222221221211121111121112211121121211222111122212122111111111111111111", "positions_angstrom": [[5.218, 5.362, 7.95], [1.847, 9.195, 12.542], [8.389, 3.753, 9.186], [4.324, 3.213, 6.061], [1.137, 1.319, 5.877], [6.629, 0.207, 6.079], [0.399, 10.289, 8.031], [4.559, 6.758, 7.391], [1.842, 4.435, 13.023], [6.576, 4.144, 11.441], [2.836, 3.386, 5.419], [2.194, 7.564, 6.607], [0.999, 8.559, 9.956], [7.838, 1.337, 8.197], [1.04, 2.892, 9.194], [9.049, 6.124, 10.076], [4.456, 1.588, 6.19], [9.062, 9.32, 9.762], [7.542, 8.388, 11.826], [9.026, 4.678, 14.924], [5.338, 5.477, 9.508], [4.45, 9.769, 9.378], [3.648, 0.179, 10.468], [6.375, 2.494, 11.375], [0.028, 6.51, 5.458], [8.84, 3.974, 13.506], [10.154, 7.907, 7.612], [1.1, 8.197, 11.544], [5.563, 3.87, 5.185], [4.366, 4.037, 7.484], [3.322, 3.817, 12.761], [4.326, 9.26, 6.238], [7.028, 4.199, 5.887], [9.482, 4.979, 9.095], [9.984, 8.025, 11.975], [3.38, 8.829, 8.603], [7.637, 2.713, 6.095], [5.524, 8.811, 10.145], [5.044, 2.312, 10.442], [1.472, 2.885, 6.156], [1.772, 6.71, 11.672], [6.244, 1.916, 12.843], [5.927, 8.205, 11.594], [0.607, 7.782, 6.289], [1.837, 6.075, 13.161], [0.201, 0.11, 6.41], [8.925, 9.154, 11.372], [5.91, 6.558, 11.73], [4.267, 3.983, 14.05], [8.018, 4.243, 16.149], [5.073, 8.797, 12.758], [1.792, 2.91, 7.747], [9.182, 0.542, 6.098], [5.391, 5.191, 11.058], [8.585, 2.176, 9.358], [9.522, 5.233, 7.508], [7.753, 1.853, 10.747], [2.254, 2.419, 10.153], [10.381, 8.952, 8.844], [7.81, 1.194, 6.595], [5.103, 0.162, 6.631], [3.623, 8.076, 7.178], [10.208, 1.927, 9.415], [9.124, 10.346, 12.4], [5.194, 0.178, 8.239], [0.514, 9.245, 5.574], [6.644, 5.122, 7.182], [0.252, 3.848, 5.682], [9.777, 5.136, 5.921], [3.551, 1.75, 10.82], [0.467, 4.366, 9.519], [8.309, 4.967, 5.199], [3.529, 1.848, 19.184], [4.951, 8.785, 21.942], [4.952, 6.066, 21.758], [1.454, 7.321, 23.34], [1.453, 6.067, 21.758], [3.167, 3.586, 16.337], [8.425, 6.313, 19.613], [4.949, 2.065, 23.331], [8.306, 10.322, 17.905], [3.199, 0.772, 23.696], [3.012, 7.466, 16.403], [6.7, 9.903, 22.228], [-0.299, 4.658, 22.246], [1.448, 3.54, 21.949], [3.062, 8.713, 18.043], [6.697, 3.213, 23.766], [8.448, 2.066, 23.334], [8.45, 3.544, 21.953], [1.182, 2.581, 18.664], [3.907, 5.306, 15.586], [6.701, 9.966, 20.19], [6.7, 8.467, 23.762], [1.444, 0.817, 21.745], [8.455, 6.072, 21.764], [8.447, 0.818, 21.745], [1.453, 8.788, 21.942], [1.113, 7.764, 18.514], [-0.302, 3.212, 23.767], [4.949, 0.815, 21.744], [6.631, 6.787, 18.454], [3.2, 4.655, 22.238], [1.652, 0.881, 19.561], [-0.272, 5.21, 20.002], [5.098, 5.924, 19.536], [3.202, 8.469, 23.761], [2.991, 3.572, 18.295], [7.359, 6.471, 16.506], [10.035, 9.259, 18.218], [4.841, 9.709, 17.956], [3.15, 4.802, 20.103], [4.951, 7.319, 23.341], [6.036, 1.662, 16.455], [4.748, 4.685, 18.06], [8.644, 2.618, 18.74], [6.697, 0.771, 23.701], [3.204, 6.024, 23.713], [5.722, 5.746, 15.732], [0.76, 6.796, 14.089], [1.621, 5.168, 17.957], [3.202, 9.904, 22.224], [9.105, 6.06, 17.695], [6.322, 1.848, 19.39], [6.702, 6.024, 23.718], [3.52, 7.256, 19.343], [8.452, 8.79, 21.95], [-0.278, 10.576, 19.909], [8.137, 0.933, 19.584], [4.951, 3.54, 21.946], [-0.291, 6.025, 23.721], [1.447, 2.065, 23.333], [-0.003, 4.54, 15.616], [5.008, 0.425, 19.598], [6.427, 10.254, 16.304], [6.786, 4.962, 20.166], [-0.298, 9.906, 22.226], [-0.304, 0.771, 23.701], [8.454, 7.322, 23.346], [1.601, 6.203, 19.664], [6.7, 4.658, 22.243], [3.131, 9.953, 20.084], [3.198, 3.213, 23.762], [-0.294, 8.468, 23.76], [8.91, 8.8, 14.4], [1.55, 10.191, 17.941], [7.869, 0.145, 14.945], [9.161, 8.072, 19.536], [10.128, 8.666, 16.282], [3.419, 8.741, 14.105], [6.636, 3.28, 17.733], [8.64, 6.314, 14.77], [8.4, 1.68, 13.406], [3.955, 4.662, 11.531], [7.176, 8.291, 15.886], [8.39, 5.801, 12.088], [4.734, 10.142, 15.214], [4.808, 1.841, 14.63], [3.271, 6.394, 13.931], [-0.435, 3.887, 17.786], [3.329, 2.2, 12.412], [0.662, 6.675, 16.314]]}, "notes_on_the_results": {"known_limit": "Where our DFT code holds a lanthanide's 4f shell in the core, it uses pslibrary's PAW files with an added f projector. That projector was set by agreement with VASP, so a repeat in VASP isn't wholly independent. "}, "run_times": ["melt and quench of 2 cells with the learned potential PET-MAD, 64 runs (162 atoms): 2,143 to 5,808 s each on 4 vCPUs (AMD EPYC, Intel Xeon).", "r²SCAN relaxation in our DFT code, 128 runs (162 atoms): 126 to 911 s each on 16 vCPUs (AMD EPYC, Intel Xeon).", "HSE06 single point in our DFT code, 4 runs (162 atoms): 661 to 1,191 s each on 16 vCPUs (AMD EPYC, Intel Xeon)."]}